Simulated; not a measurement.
{"formula": "Cu2SiTe3", "space_group": "Cc", "property": "point defect", "of": {"defect": "P on Si's site"}, "method": {"name": "DD-RSH-CAM supercell at one k-point, with the atoms held where r²SCAN+rVV10 left them after a search in PBEsol, and corrected for its size", "program": "VASP 6.6.1, with our DFT code for the band gap and the permittivities, and pydefect 0.10.1 for the correction", "known_error": "Seventeen donors' levels were 0.19 eV from measured ones on average, but the six deeper than 0.1 eV were 0.4 off and the worst 1.7."}, "notes": ["Those differ slightly, which adds to the error of any difference between the runs, and can by itself fail a check.", "Charges from +1 to −1 were calculated, in a supercell of 48 atoms whose images lie 11.0 Å apart. There, at one mean-value k-point, away from Γ, VASP relaxed twelve defect structures with PBEsol, and then, with r²SCAN+rVV10, the best at each charge that the defect held. A relaxation stops, often at its first step in the second functional, once it is predicted to gain under 4 meV more in the first or 8 meV in the second, and that gain is counted. One that runs out of steps may have up to 50 meV left. The size correction (after Kumagai and Oba) uses a static permittivity of 11.8 to 14.0 by axis, from our DFT code's perturbation theory with r²SCAN. That functional gives this crystal a direct gap of only 0.52 eV, so the permittivity is a rough one, from a coarse k-mesh that avoids the points of high symmetry.", "Only the nearest neighbours are listed, so longer bonds may be left out.", "The remaining notes are on the crystal's structure and ground state.", "The ground state's two gaps alone don't show whether spin–orbit coupling has inverted the bands.", "r²SCAN+rVV10 puts Cu's and Ag's filled d levels too high, so such a compound's gap is typically 0.6 to 1.1 eV too narrow, and can close.", "With spin–orbit coupling a gap in r²SCAN+rVV10 is usually too narrow, unless the bands are inverted, so it needn't be nearer the real one than the gap without."], "caution": "Some of these results are doubtful; see the notes after them.", "structure": {"cell": {"a": 7.191, "b": 12.532, "c": 7.208, "beta": 108.97}, "sites": [["Cu", "4a", 0, 0.0851, 0], ["Cu", "4a", 0.0127, 0.2534, 0.5045], ["Si", "4a", 0.0219, 0.415, 0.0201], ["Te", "4a", 0.3799, 0.084, 0.1345], ["Te", "4a", 0.3858, 0.2481, 0.6329], ["Te", "4a", 0.391, 0.4151, 0.1265]], "relaxed_in": "r²SCAN+rVV10", "starting_structure": "a calculated one from the Materials Project"}, "values": {"host_band_gap_eV": 0.94, "stable_charges": null, "transition_levels": [{"charges": "+1/-1", "above_valence_band_eV": null, "below_conduction_band_eV": null}]}, "ground_state": {"method": "r²SCAN+rVV10", "program": "our DFT code", "energy_above_hull_meV_per_atom": 21, "magnetic_order": "none"}, "notes_on_the_results": {"notes": ["VASP then ran DD-RSH-CAM on three of the defect's structures and on the perfect cell, with the atoms held. Those are the states that were stable in r²SCAN or might become so, and the hybrid hasn't tested any other charge. The valence-band top is the perfect cell's highest level, moved by r²SCAN's step from its k-point to the true top, and the gap of 0.9 eV is DD-RSH-CAM's by our DFT code. These values leave out spin–orbit coupling, which narrows the ground state's gap by 0.15 eV. DD-RSH-CAM's share of exact exchange falls from 100% at short range to 7% at long range, which is the inverse of the crystal's electronic permittivity, and is half way between at 0.4 Å. In our tests DD-RSH-CAM gives Cu₂O its measured gap, but makes those of CuCl, CuBr and CuI 0.5 to 0.8 eV too wide.", "A carrier is widely spread in the hybrid. In so small a cell its exchange with itself and the size correction then make its level too deep, so that isn't settled.", "As the Fermi level rises through the gap, the defect's charge seems to go from +1 to −1. (+1/−1) isn't settled, and came out 0.08 eV above the valence-band top and 0.87 eV below the conduction-band bottom. It takes more than one electron at once, but there the charge 0 lies 0.05 eV higher by a hydrogen-like estimate, so near that a negative U isn't shown.", "Counting from the valence-band top, the study from r²SCAN+rVV10's energies, in HSE06's gap of 0.9 eV, has (0/−1) shallow, about 0.027 eV from the valence-band top by a hydrogen-like model. Not all of that study's levels are settled.", "At a charge of +1, it has 4 Te at 2.52 to 3.02 Å, where Si had 4 Te at 2.51 to 2.63 Å. At a charge of −1, it has 3 Te at 2.52 to 2.70 Å and 2 Cu at 2.76 to 2.84 Å, where Si had 4 Te at 2.51 to 2.63 Å (of which 1 Te is now 4.12 Å away), and lies 1.6 Å off the site.", "In DD-RSH-CAM some of the charge is in a band at a charge of 0, so that state is left out.", "At a charge of +1 a carrier has a wide orbital, which in so small a cell gains up to 0.12 eV too much by exchange with itself, so it may be bound that much less.", "These further numbers aren't settled. A state at a charge of 0 isn't counted, since some of the charge is in a band. If it is counted, then by DD-RSH-CAM's own states, at +1, 0 and −1, (0/−1) lies 0.18 eV above the valence-band top. The energy of so spread a hole depends on the cell. At its one k-point, the perfect crystal's highest filled level lies 0.07 eV below the valence-band top, and the hole gains up to 0.12 eV by exchange with itself.", "The remaining notes are on the crystal's structure and ground state.", "Only estimates put some other structures of this formula higher, so one may still be lower. They rest on stored DFT results in our DFT code's r²SCAN, shifted by a fit to the scale of our DFT code's r²SCAN+rVV10. Only the shift depends on structures that a learned potential relaxed."]}, "run_times": {"this_property": ["Our DFT code, r²SCAN DFPT permittivity and Born charges with their ground state (12 atoms, 135 k-points, further k-points of its own for the field's response): 14 min on 4 vCPUs (Intel Xeon 6975P-C).", "Our DFT code, RPA@r²SCAN dielectric matrix at one q-point with its ground state (12 atoms, 3 k-points, 1,281 empty bands, 150 eV screening cutoff): 45 s on 16 vCPUs (AMD EPYC).", "Our DFT code, DD-RSH-CAM single point, 2 runs (12 atoms, 60 k-points): 4.4 to 5.3 min each on 16 vCPUs.", "Our DFT code, DD-RSH-CAM's screened stand-in single point with band energies (12 atoms, 60 k-points, bands at 4 k-points): 7.4 min on 16 vCPUs (AMD EPYC).", "Our DFT code, r²SCAN single point (12 atoms, 36 k-points): 15 s on 4 vCPUs (Intel Xeon 6975P-C).", "Our DFT code, r²SCAN single point (12 atoms, 135 k-points): 18 s on 16 vCPUs (AMD EPYC).", "Our DFT code, r²SCAN single point with band energies (12 atoms, 80 k-points, bands at 146 k-points): 3 s on one H100 GPU.", "Our DFT code, r²SCAN single point with band energies (12 atoms, 80 k-points, bands at 37 k-points): 42 s on 4 vCPUs (Intel Xeon Platinum 8488C).", "Our DFT code, r²SCAN single point with band energies (12 atoms, 80 k-points, bands at 15 k-points): 9 s on 16 vCPUs (AMD EPYC).", "Our DFT code, HSE06 single point with band energies (12 atoms, 60 k-points, bands at 4 k-points): 4.3 min on 16 vCPUs (AMD EPYC).", "Our DFT code, HSE06 single point (12 atoms, 60 k-points): 3.3 min on 16 vCPUs (AMD EPYC).", "Our DFT code, r²SCAN single point with band energies (12 atoms, 4×4×4 k-mesh, bands at 4 k-points): 17 s on 4 vCPUs (Intel Xeon 6975P-C).", "Our DFT code, r²SCAN DFPT permittivity and Born charges with their ground state (12 atoms, 3×3×3 k-mesh): 14 min on 4 vCPUs (Intel Xeon 6975P-C).", "Our DFT code, r²SCAN DFPT Γ-point phonons with their ground state (12 atoms, 3×3×3 k-mesh): 40 min on 16 vCPUs (Intel Xeon).", "pydefect, finite-size charge corrections, 14 runs: 2 to 6 s each on 4 vCPUs (AMD EPYC), summing to 36 s.", "Its runs, timed or not, include those on the perfect crystal, and the semilocal search for the defect's structures."]}}